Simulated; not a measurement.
{"formula": "Sr3Sc2O5Se", "space_group": "P4/mmm", "property": "electronic permittivity and Born charges", "method": {"name": "HSE06 perturbation theory, with the ions held, on the structure from r²SCAN", "program": "dft", "known_error": "In our tests of HSE06 on 19 crystals without moments, the electronic permittivity was typically 2% from the measured one, and at worst 35% too low."}, "notes": ["The indices and the reflectance, at normal incidence, hold well below the gap and above the vibrations, and the polarisability is by Clausius and Mossotti's relation. A single permittivity is a mean over directions, and the single index and the reflectance follow from the mean electronic permittivity. The principal indices are listed lowest first, and the birefringence is their spread.", "Tensors have x along a and y in the plane of a and b, and a Born tensor is that of the atom at its site's listed position, with a row for each direction of the field. An element's sites are numbered in the structure's order.", "The structure's stability wasn't tested in HSE06.", "The remaining notes are on the crystal's structure and ground state.", "The gap in r²SCAN is typically 20 to 30% too narrow, by our tests."], "caution": "Some of these results are doubtful; see the notes after them.", "structure": {"cell": {"a": 4.089, "c": 10.923}, "sites": [["Sr", "1a", 0, 0, 0], ["Sr", "2g", 0, 0, 0.3407], ["Sc", "2h", 0.5, 0.5, 0.1806], ["O", "1c", 0.5, 0.5, 0], ["O", "4i", 0, 0.5, 0.2038], ["Se", "1d", 0.5, 0.5, 0.5]], "relaxed_in": "r²SCAN", "starting_structure": "a calculated one, made by putting other elements into a structure from the Materials Project or the Crystallography Open Database and relaxing it with the learned potential PET-OMat"}, "values": {"electronic_permittivity": 4.18, "refractive_index": 2.04, "principal_refractive_indices": [2.041, 2.045, 2.045], "birefringence": 0.004, "reflectance_below_the_gap": 0.118, "electronic_polarisability_Å3_per_formula_unit": 22.4, "electronic_permittivity_tensor": [[4.18, 0, 0], [0, 4.18, 0], [0, 0, 4.16]], "born_charges_e": [{"site": "Sr1", "mean": 2.64, "tensor": [[2.54, 0, 0], [0, 2.54, 0], [0, 0, 2.84]]}, {"site": "Sr2", "mean": 2.42, "tensor": [[2.5, 0, 0], [0, 2.5, 0], [0, 0, 2.27]]}, {"site": "Sc", "mean": 3.94, "tensor": [[4.0, 0, 0], [0, 4.0, 0], [0, 0, 3.83]]}, {"site": "O1", "mean": -2.57, "tensor": [[-1.72, 0, 0], [0, -1.72, 0], [0, 0, -4.27]]}, {"site": "O2", "mean": -2.64, "tensor": [[-3.63, 0, 0], [0, -2.15, 0], [0, 0, -2.15]]}, {"site": "Se", "mean": -2.23, "tensor": [[-2.26, 0, 0], [0, -2.26, 0], [0, 0, -2.18]]}]}, "ground_state": {"method": "r²SCAN", "program": "dft", "energy_above_hull_meV_per_atom": 27, "magnetic_order": "none"}, "notes_on_the_results": {"notes": ["Those differ slightly, which adds to the error of any difference between the runs, and can by itself fail a check.", "The field's k-mesh was a little too coarse. So HSE06's response is corrected by two thirds of the change that r²SCAN shows from that mesh to a converged one, since HSE06's electronic permittivity changed by about that share in our tests. Uncorrected, the mean electronic permittivity is 4.12."]}, "run_times": {"this_property": ["HSE06 single point (11 atoms, 16 k-points): 6 s on 16 vCPUs (Intel Xeon).", "HSE06 DFPT permittivity and Born charges with their ground state (11 atoms, 16 k-points): 1.7 min on 16 vCPUs (Intel Xeon).", "r²SCAN DFPT permittivity and Born charges with their ground state (11 atoms, 16 k-points): 51 s on 4 vCPUs (Intel Xeon).", "r²SCAN DFPT permittivity and Born charges with their ground state (11 atoms, 64 k-points, further k-points of its own for the field's response): 39 s on 4 vCPUs (Intel Xeon Platinum 8488C).", "Together these used 35 vCPU-minutes."]}}